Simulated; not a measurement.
{"material": "monolayer PbI₂ on Sb(0001)", "family": "contacts to monolayer semiconductors", "design": {"channel": "PbI2", "contact": "Sb", "face": null}, "system": "monolayer PbI₂ on Sb(0001)", "channel": "PbI₂", "contact": "Sb", "contact_structure": "arsenic type", "contact_face": "(0001)", "method": "One unstrained sheet on a slab of the contact, relaxed in r²SCAN+rVV10 by our DFT code, with 0.1 eV of Gaussian smearing, from a structure that the learned potential PET-MAD had chosen and relaxed. The Fermi level and the electrostatic potential are from r²SCAN+rVV10 single points in our DFT code. The work of separation is from r²SCAN+rVV10 single points on the whole and its two parts, in our DFT code. The free sheet's HSE06 band edges, from our DFT code, with spin–orbit shifts from HSE06 runs with and without the coupling in our DFT code, are placed by the electrostatic potential at the sheet's innermost atoms. The values are the cells' weighted mean. The check against measurements used spin–orbit shifts from r²SCAN+rVV10 in VASP, and wasn't repeated with the shifts that are used here.", "check_against_measurements": {"summary": "Against published spectra of 18 monolayers on clean conductors (such as those of Bruix et al.), hole barriers were 0.20 eV off (root mean square, and 0.64 at worst), and the change from one channel to another 0.13 eV off, while three monolayer transistors' electron barriers (Xing et al. and Liu et al.) were 0.16 to 0.63 eV under the calculated ones. The change from one contact to another is much less sure: in those spectra it was 0.23 eV off, no better than predicting no change (0.20), and in devices, mostly of thicker flakes that were calculated as one sheet, it was 0.34 eV off against 0.42, a gain that rests on one laboratory's series, with only 5 of 14 large calculated changes measured at half their size or more. One more measured contact gave no result, as its relaxation didn't settle. A later comparison, with one spectrum each of MoSSe, WSSe, PtTe₂, phosphorene, arsenene and PbI₂ (such as that of Sakano et al.), was worse: their hole barriers were 0.38 eV off (0.73 for phosphorene), and a change of channel 0.41 eV, against 0.73 for predicting none. Beyond those, only the dichalcogenides of Mo and W, PtSe₂, InSe and GaSe were compared. The other properties, the metallic compounds and most of the other contacts weren't.", "properties": {"electron barrier": {"bar": "missed, with an error of 0.23 eV in a change of contact in spectra, against 0.20 for predicting no change, though it met the bar in devices and, over all the spectra, for a change of channel", "least_change_taken_as_resolved": "0.45 eV"}, "hole barrier": {"bar": "missed, with an error of 0.23 eV in a change of contact in spectra, against 0.20 for predicting no change, though it met the bar in devices and, over all the spectra, for a change of channel", "least_change_taken_as_resolved": "0.45 eV"}}, "failed": {"a barrier's change between two contacts, against spectra": "an error in a change of 0.23 eV, against a bar of 0.40 and 0.20 for predicting no change, though it beat that against devices"}}, "limits": "This is an ideal, clean and static contact to an undoped sheet, unlike a metal that is evaporated straight onto one. The free sheet's edges are moved rigidly, which leaves out the contact's screening of the gap and the mixing of their states. Barriers read from transistors can be far lower. Only pure Fe, Co and Ni have spin, and no charge density wave is looked for, though a contact's free top layer can relax into one. The sheet can shift one thin slab's work function by up to about 0.3 eV.", "definitions": "The electron barrier is the sheet's conduction edge less the Fermi level, and the hole barrier the Fermi level less its valence edge. The spacing is between the two facing planes of atoms. The work of separation parts the two without letting either relax.", "free_sheet": {"structure": "1T", "lattice_A": [4.556, 4.556], "ionisation_energy_eV": 6.732, "electron_affinity_eV": 4.278}, "values": {"electron_barrier_eV": -0.039, "hole_barrier_eV": 2.493, "work_function_of_slab_underside_eV": 4.351, "vacuum_level_change_on_adding_sheet_eV": -0.122, "rigid_work_of_separation_J_per_m2": 0.174, "spacing_between_outer_planes_A": 3.625}, "cells": [{"contact_thickness": "6 planes", "contact_strains": [0.0115, 0.0115], "area_A2": 215.69, "weight": 0.5, "values": {"electron_barrier_eV": -0.045, "hole_barrier_eV": 2.499, "work_function_of_slab_underside_eV": 4.344, "vacuum_level_change_on_adding_sheet_eV": -0.121, "rigid_work_of_separation_J_per_m2": 0.174, "spacing_between_outer_planes_A": 3.619}, "largest_force_eV_per_A": 0.004, "structure_from_learned_potential": {"cell_A": [[0.0, 15.782, 0.0], [-13.667, -7.891, 0.0], [0.0, 0.0, 30.52]], "symbols": ["I", "Pb", "I", "I", "Pb", "I", "I", "Pb", "I", "I", "Pb", "I", "I", "Pb", "I", "I", "Pb", "I", "I", "Pb", "I", "I", "Pb", "I", "I", "Pb", "I", "I", "Pb", "I", "I", "Pb", "I", "I", "Pb", "I", "Sb", "Sb", "Sb", "Sb", "Sb", "Sb", "Sb", "Sb", "Sb", "Sb", "Sb", "Sb", "Sb", "Sb", "Sb", "Sb", "Sb", "Sb", "Sb", "Sb", "Sb", "Sb", "Sb", "Sb", "Sb", "Sb", "Sb", "Sb", "Sb", "Sb", "Sb", "Sb", "Sb", "Sb", "Sb", "Sb", "Sb", "Sb", "Sb", "Sb", "Sb", "Sb", "Sb", "Sb", "Sb", "Sb", "Sb", "Sb", "Sb", "Sb", "Sb", "Sb", "Sb", "Sb", "Sb", "Sb", "Sb", "Sb", "Sb", "Sb", "Sb", "Sb", "Sb", "Sb", "Sb", "Sb", "Sb", "Sb", "Sb", "Sb", "Sb", "Sb", "Sb", "Sb", "Sb", "Sb", "Sb", "Sb"], "positions_A": [[-13.873, 5.96, 23.413], [-13.804, 8.572, 21.514], [-11.556, 7.267, 19.567], [-9.255, 5.986, 23.307], [-9.253, 8.613, 21.436], [-6.978, 7.31, 19.503], [-11.499, 9.822, 23.411], [-11.502, 12.546, 21.675], [-9.234, 11.339, 19.661], [-13.833, 13.805, 23.52], [-13.868, 16.485, 21.702], [-11.556, 15.202, 19.856], [-6.997, 9.937, 23.328], [-6.972, 12.627, 21.525], [-4.738, 11.266, 19.578], [-9.196, 13.906, 23.492], [-9.27, 16.571, 21.669], [-7.029, 15.319, 19.683], [-11.58, 17.89, 23.502], [-11.606, 20.448, 21.518], [-9.356, 19.132, 19.654], [-2.557, 9.953, 23.436], [-2.487, 12.566, 21.523], [-0.249, 11.131, 19.696], [-4.707, 13.938, 23.418], [-4.678, 16.547, 21.515], [-2.429, 15.18, 19.58], [-6.908, 17.923, 23.406], [-6.977, 20.474, 21.424], [-4.644, 19.147, 19.573], [-2.381, 17.775, 23.425], [-2.391, 20.408, 21.554], [-0.032, 19.116, 19.694], [-4.72, 21.767, 23.337], [-4.73, 24.395, 21.458], [-2.368, 23.007, 19.689], [-0.006, 0.012, 16.146], [-1.08, 4.28, 16.116], [-4.216, 1.201, 16.144], [-7.377, -1.861, 16.111], [-10.557, -4.869, 16.098], [-2.094, 8.537, 16.103], [-5.254, 5.473, 16.135], [-8.386, 2.392, 16.095], [-11.566, -0.61, 16.064], [-3.144, 12.744, 16.146], [-6.326, 9.71, 16.131], [-9.456, 6.66, 16.128], [-12.575, 3.646, 16.114], [-10.135, 4.237, 14.626], [-11.229, 8.471, 14.639], [-0.694, 13.36, 14.659], [-3.87, 10.339, 14.641], [-7.01, 7.28, 14.648], [-12.297, -3.044, 14.606], [-1.767, 1.821, 14.658], [-4.904, -1.23, 14.655], [-8.084, -4.277, 14.628], [-13.312, 1.237, 14.608], [-2.818, 6.097, 14.632], [-5.934, 3.032, 14.641], [-9.096, -0.028, 14.601], [-11.915, 6.07, 12.312], [-12.966, -5.463, 12.312], [-2.453, -0.607, 12.312], [-5.607, 12.14, 12.312], [-8.761, 9.105, 12.312], [-0.35, 6.677, 12.312], [-3.504, 3.642, 12.312], [-6.658, 0.607, 12.312], [-9.812, -2.428, 12.312], [-1.402, 10.926, 12.312], [-4.556, 7.891, 12.312], [-7.71, 4.856, 12.312], [-10.864, 1.821, 12.312], [-8.411, 2.428, 10.834], [-9.462, 6.677, 10.834], [-12.616, 3.642, 10.834], [-2.103, 8.498, 10.834], [-5.257, 5.463, 10.834], [-10.513, -4.856, 10.834], [-13.667, 7.891, 10.834], [-3.154, 12.747, 10.834], [-6.308, 9.712, 10.834], [-11.564, -0.607, 10.834], [-1.051, 4.249, 10.834], [-4.205, 1.214, 10.834], [-7.359, -1.821, 10.834], [-10.163, 4.249, 8.478], [-11.214, 8.498, 8.478], [-0.701, 13.354, 8.478], [-3.855, 10.319, 8.478], [-7.009, 7.284, 8.478], [-12.265, -3.035, 8.478], [-1.752, 1.821, 8.478], [-4.906, -1.214, 8.478], [-8.06, -4.249, 8.478], [-13.317, 1.214, 8.478], [-2.804, 6.07, 8.478], [-5.958, 3.035, 8.478], [-9.112, 0.0, 8.478], [-6.658, 0.607, 7.0], [-7.71, 4.856, 7.0], [-10.864, 1.821, 7.0], [-0.35, 6.677, 7.0], [-3.504, 3.642, 7.0], [-8.761, 9.105, 7.0], [-11.915, 6.07, 7.0], [-1.402, 10.926, 7.0], [-4.556, 7.891, 7.0], [-9.812, -2.428, 7.0], [-12.966, -5.463, 7.0], [-2.453, -0.607, 7.0], [-5.607, 12.14, 7.0]]}, "structure_after_dft": {"cell_A": [[0.0, 15.782, 0.0], [-13.667, -7.891, 0.0], [0.0, 0.0, 30.52]], "symbols": ["I", "Pb", "I", "I", "Pb", "I", "I", "Pb", "I", "I", "Pb", "I", "I", "Pb", "I", "I", "Pb", "I", "I", "Pb", "I", "I", "Pb", "I", "I", "Pb", "I", "I", "Pb", "I", "I", "Pb", "I", "I", "Pb", "I", "Sb", "Sb", "Sb", "Sb", "Sb", "Sb", "Sb", "Sb", "Sb", "Sb", "Sb", "Sb", "Sb", "Sb", "Sb", "Sb", "Sb", "Sb", "Sb", "Sb", "Sb", "Sb", "Sb", "Sb", "Sb", "Sb", "Sb", "Sb", "Sb", "Sb", "Sb", "Sb", "Sb", "Sb", "Sb", "Sb", "Sb", "Sb", "Sb", "Sb", "Sb", "Sb", "Sb", "Sb", "Sb", "Sb", "Sb", "Sb", "Sb", "Sb", "Sb", "Sb", "Sb", "Sb", "Sb", "Sb", "Sb", "Sb", "Sb", "Sb", "Sb", "Sb", "Sb", "Sb", "Sb", "Sb", "Sb", "Sb", "Sb", "Sb", "Sb", "Sb", "Sb", "Sb", "Sb", "Sb", "Sb", "Sb"], "positions_A": [[-13.873, 5.973, 23.469], [-13.813, 8.579, 21.551], [-11.57, 7.26, 19.616], [-9.241, 6.003, 23.363], [-9.26, 8.608, 21.455], [-6.986, 7.303, 19.54], [-11.498, 9.823, 23.448], [-11.511, 12.543, 21.698], [-9.238, 11.343, 19.7], [-13.841, 13.82, 23.545], [-13.856, 16.494, 21.709], [-11.547, 15.199, 19.873], [-6.995, 9.912, 23.365], [-6.969, 12.607, 21.575], [-4.738, 11.288, 19.619], [-9.204, 13.89, 23.536], [-9.26, 16.55, 21.696], [-7.023, 15.299, 19.727], [-11.574, 17.877, 23.541], [-11.589, 20.453, 21.579], [-9.358, 19.124, 19.703], [-2.553, 9.952, 23.457], [-2.473, 12.575, 21.555], [-0.225, 11.163, 19.736], [-4.701, 13.932, 23.469], [-4.68, 16.537, 21.552], [-2.433, 15.191, 19.622], [-6.914, 17.919, 23.451], [-6.979, 20.467, 21.46], [-4.653, 19.143, 19.62], [-2.392, 17.785, 23.472], [-2.405, 20.417, 21.586], [-0.048, 19.124, 19.732], [-4.732, 21.783, 23.371], [-4.724, 24.4, 21.465], [-2.365, 23.016, 19.714], [-0.004, 0.009, 16.098], [-1.073, 4.282, 16.054], [-4.211, 1.205, 16.099], [-7.378, -1.856, 16.055], [-10.552, -4.864, 16.046], [-2.09, 8.535, 16.044], [-5.25, 5.477, 16.084], [-8.385, 2.398, 16.044], [-11.565, -0.608, 16.003], [-3.141, 12.748, 16.097], [-6.322, 9.712, 16.084], [-9.452, 6.664, 16.084], [-12.576, 3.644, 16.052], [-10.129, 4.246, 14.561], [-11.225, 8.474, 14.58], [-0.693, 13.364, 14.593], [-3.869, 10.342, 14.579], [-7.008, 7.285, 14.584], [-12.29, -3.042, 14.535], [-1.764, 1.822, 14.595], [-4.902, -1.224, 14.595], [-8.08, -4.275, 14.563], [-13.309, 1.238, 14.533], [-2.817, 6.1, 14.562], [-5.931, 3.036, 14.58], [-9.095, -0.019, 14.534], [-11.915, 6.07, 12.285], [-12.966, -5.463, 12.285], [-2.453, -0.607, 12.285], [-5.607, 12.14, 12.285], [-8.761, 9.105, 12.285], [-0.35, 6.677, 12.285], [-3.504, 3.642, 12.285], [-6.658, 0.607, 12.285], [-9.812, -2.428, 12.285], [-1.402, 10.926, 12.285], [-4.556, 7.891, 12.285], [-7.71, 4.856, 12.285], [-10.864, 1.821, 12.285], [-8.411, 2.428, 10.809], [-9.462, 6.677, 10.809], [-12.616, 3.642, 10.809], [-2.103, 8.498, 10.809], [-5.257, 5.463, 10.809], [-10.513, -4.856, 10.809], [-13.667, 7.891, 10.809], [-3.154, 12.747, 10.809], [-6.308, 9.712, 10.809], [-11.564, -0.607, 10.809], [-1.051, 4.249, 10.809], [-4.205, 1.214, 10.809], [-7.359, -1.821, 10.809], [-10.163, 4.249, 8.522], [-11.214, 8.498, 8.522], [-0.701, 13.354, 8.522], [-3.855, 10.319, 8.522], [-7.009, 7.284, 8.522], [-12.265, -3.035, 8.522], [-1.752, 1.821, 8.522], [-4.906, -1.214, 8.522], [-8.06, -4.249, 8.522], [-13.317, 1.214, 8.522], [-2.804, 6.07, 8.522], [-5.958, 3.035, 8.522], [-9.112, 0.0, 8.522], [-6.658, 0.607, 7.027], [-7.71, 4.856, 7.027], [-10.864, 1.821, 7.027], [-0.35, 6.677, 7.027], [-3.504, 3.642, 7.027], [-8.761, 9.105, 7.027], [-11.915, 6.07, 7.027], [-1.402, 10.926, 7.027], [-4.556, 7.891, 7.027], [-9.812, -2.428, 7.027], [-12.966, -5.463, 7.027], [-2.453, -0.607, 7.027], [-5.607, 12.14, 7.027]]}}, {"contact_thickness": "8 planes", "contact_strains": [0.0115, 0.0115], "area_A2": 215.69, "weight": 0.5, "values": {"electron_barrier_eV": -0.034, "hole_barrier_eV": 2.488, "work_function_of_slab_underside_eV": 4.357, "vacuum_level_change_on_adding_sheet_eV": -0.123, "rigid_work_of_separation_J_per_m2": 0.175, "spacing_between_outer_planes_A": 3.631}, "largest_force_eV_per_A": 0.035, "structure_from_learned_potential": {"cell_A": [[0.0, 15.782, 0.0], [-13.667, -7.891, 0.0], [0.0, 0.0, 34.382]], "symbols": ["I", "Pb", "I", "I", "Pb", "I", "I", "Pb", "I", "I", "Pb", "I", "I", "Pb", "I", "I", "Pb", "I", "I", "Pb", "I", "I", "Pb", "I", "I", "Pb", "I", "I", "Pb", "I", "I", "Pb", "I", "I", "Pb", "I", "Sb", "Sb", "Sb", "Sb", "Sb", "Sb", "Sb", "Sb", "Sb", "Sb", "Sb", "Sb", "Sb", "Sb", "Sb", "Sb", "Sb", "Sb", "Sb", "Sb", "Sb", "Sb", "Sb", "Sb", "Sb", "Sb", "Sb", "Sb", "Sb", "Sb", "Sb", "Sb", "Sb", "Sb", "Sb", "Sb", "Sb", "Sb", "Sb", "Sb", "Sb", "Sb", "Sb", "Sb", "Sb", "Sb", "Sb", "Sb", "Sb", "Sb", "Sb", "Sb", "Sb", "Sb", "Sb", "Sb", "Sb", "Sb", "Sb", "Sb", "Sb", "Sb", "Sb", "Sb", "Sb", "Sb", "Sb", "Sb", "Sb", "Sb", "Sb", "Sb", "Sb", "Sb", "Sb", "Sb", "Sb", "Sb", "Sb", "Sb", "Sb", "Sb", "Sb", "Sb", "Sb", "Sb", "Sb", "Sb", "Sb", "Sb", "Sb", "Sb", "Sb", "Sb", "Sb", "Sb", "Sb", "Sb", "Sb", "Sb", "Sb", "Sb", "Sb", "Sb"], "positions_A": [[-21.322, -0.361, 27.299], [-21.333, 2.276, 25.434], [-18.983, 0.982, 23.569], [-16.77, -0.41, 27.284], [-16.776, 2.303, 25.533], [-14.505, 1.084, 23.532], [-19.098, 3.571, 27.382], [-19.13, 6.244, 25.556], [-16.826, 4.955, 23.705], [-21.478, 7.593, 27.306], [-21.413, 10.208, 25.398], [-19.175, 8.788, 23.559], [-14.471, 3.66, 27.353], [-14.534, 6.316, 25.517], [-12.286, 5.052, 23.545], [-16.835, 7.637, 27.357], [-16.861, 10.203, 25.384], [-14.608, 8.888, 23.516], [-19.127, 11.494, 27.283], [-19.072, 14.112, 25.391], [-16.819, 12.813, 23.444], [-9.974, 3.68, 27.292], [-9.947, 6.291, 25.39], [-7.693, 4.932, 23.46], [-12.185, 7.66, 27.276], [-12.242, 10.222, 25.306], [-9.911, 8.891, 23.454], [-14.521, 11.519, 27.188], [-14.521, 14.15, 25.322], [-12.246, 12.84, 23.389], [-9.99, 11.525, 27.221], [-9.997, 14.151, 25.339], [-7.644, 12.763, 23.564], [-12.264, 15.472, 27.212], [-12.241, 18.154, 25.398], [-10.003, 16.8, 23.456], [0.022, -0.036, 19.957], [-1.048, 4.233, 19.986], [-4.166, 1.218, 19.972], [-7.349, -1.782, 19.96], [-10.512, -4.843, 19.996], [-2.147, 8.484, 19.961], [-5.265, 5.474, 20.003], [-8.398, 2.429, 20.002], [-11.579, -0.605, 19.993], [-3.156, 12.741, 19.92], [-6.337, 9.742, 19.972], [-9.473, 6.666, 20.004], [-12.631, 3.604, 19.973], [-10.16, 4.236, 18.509], [-11.193, 8.496, 18.497], [-0.684, 13.326, 18.458], [-3.885, 10.306, 18.459], [-7.025, 7.283, 18.51], [-12.267, -3.035, 18.505], [-1.724, 1.809, 18.481], [-4.9, -1.192, 18.459], [-8.076, -4.221, 18.485], [-13.34, 1.188, 18.487], [-2.82, 6.045, 18.493], [-5.95, 3.042, 18.509], [-9.125, 0.022, 18.495], [-11.915, 6.07, 16.174], [-12.966, -5.463, 16.174], [-2.453, -0.607, 16.174], [-5.607, 12.14, 16.174], [-8.761, 9.105, 16.174], [-0.35, 6.677, 16.174], [-3.504, 3.642, 16.174], [-6.658, 0.607, 16.174], [-9.812, -2.428, 16.174], [-1.402, 10.926, 16.174], [-4.556, 7.891, 16.174], [-7.71, 4.856, 16.174], [-10.864, 1.821, 16.174], [-8.411, 2.428, 14.699], [-9.462, 6.677, 14.699], [-12.616, 3.642, 14.699], [-2.103, 8.498, 14.699], [-5.257, 5.463, 14.699], [-10.513, -4.856, 14.699], [-13.667, 7.891, 14.699], [-3.154, 12.747, 14.699], [-6.308, 9.712, 14.699], [-11.564, -0.607, 14.699], [-1.051, 4.249, 14.699], [-4.205, 1.214, 14.699], [-7.359, -1.821, 14.699], [-10.163, 4.249, 12.314], [-11.214, 8.498, 12.314], [-0.701, 13.354, 12.314], [-3.855, 10.319, 12.314], [-7.009, 7.284, 12.314], [-12.265, -3.035, 12.314], [-1.752, 1.821, 12.314], [-4.906, -1.214, 12.314], [-8.06, -4.249, 12.314], [-13.317, 1.214, 12.314], [-2.804, 6.07, 12.314], [-5.958, 3.035, 12.314], [-9.112, 0.0, 12.314], [-6.658, 0.607, 10.837], [-7.71, 4.856, 10.837], [-10.864, 1.821, 10.837], [-0.35, 6.677, 10.837], [-3.504, 3.642, 10.837], [-8.761, 9.105, 10.837], [-11.915, 6.07, 10.837], [-1.402, 10.926, 10.837], [-4.556, 7.891, 10.837], [-9.812, -2.428, 10.837], [-12.966, -5.463, 10.837], [-2.453, -0.607, 10.837], [-5.607, 12.14, 10.837], [-8.411, 2.428, 8.483], [-9.462, 6.677, 8.483], [-12.616, 3.642, 8.483], [-2.103, 8.498, 8.483], [-5.257, 5.463, 8.483], [-10.513, -4.856, 8.483], [-13.667, 7.891, 8.483], [-3.154, 12.747, 8.483], [-6.308, 9.712, 8.483], [-11.564, -0.607, 8.483], [-1.051, 4.249, 8.483], [-4.205, 1.214, 8.483], [-7.359, -1.821, 8.483], [-4.906, -1.214, 7.0], [-5.958, 3.035, 7.0], [-9.112, 0.0, 7.0], [-12.265, -3.035, 7.0], [-1.752, 1.821, 7.0], [-7.009, 7.284, 7.0], [-10.163, 4.249, 7.0], [-13.317, 1.214, 7.0], [-2.804, 6.07, 7.0], [-8.06, -4.249, 7.0], [-11.214, 8.498, 7.0], [-0.701, 13.354, 7.0], [-3.855, 10.319, 7.0]]}, "structure_after_dft": {"cell_A": [[0.0, 15.782, 0.0], [-13.667, -7.891, 0.0], [0.0, 0.0, 34.382]], "symbols": ["I", "Pb", "I", "I", "Pb", "I", "I", "Pb", "I", "I", "Pb", "I", "I", "Pb", "I", "I", "Pb", "I", "I", "Pb", "I", "I", "Pb", "I", "I", "Pb", "I", "I", "Pb", "I", "I", "Pb", "I", "I", "Pb", "I", "Sb", "Sb", "Sb", "Sb", "Sb", "Sb", "Sb", "Sb", "Sb", "Sb", "Sb", "Sb", "Sb", "Sb", "Sb", "Sb", "Sb", "Sb", "Sb", "Sb", "Sb", "Sb", "Sb", "Sb", "Sb", "Sb", "Sb", "Sb", "Sb", "Sb", "Sb", "Sb", "Sb", "Sb", "Sb", "Sb", "Sb", "Sb", "Sb", "Sb", "Sb", "Sb", "Sb", "Sb", "Sb", "Sb", "Sb", "Sb", "Sb", "Sb", "Sb", "Sb", "Sb", "Sb", "Sb", "Sb", "Sb", "Sb", "Sb", "Sb", "Sb", "Sb", "Sb", "Sb", "Sb", "Sb", "Sb", "Sb", "Sb", "Sb", "Sb", "Sb", "Sb", "Sb", "Sb", "Sb", "Sb", "Sb", "Sb", "Sb", "Sb", "Sb", "Sb", "Sb", "Sb", "Sb", "Sb", "Sb", "Sb", "Sb", "Sb", "Sb", "Sb", "Sb", "Sb", "Sb", "Sb", "Sb", "Sb", "Sb", "Sb", "Sb", "Sb", "Sb"], "positions_A": [[-21.329, -0.363, 27.329], [-21.341, 2.279, 25.456], [-18.987, 0.996, 23.59], [-16.767, -0.417, 27.307], [-16.779, 2.302, 25.553], [-14.511, 1.095, 23.551], [-19.105, 3.579, 27.406], [-19.122, 6.25, 25.564], [-16.824, 4.954, 23.716], [-21.48, 7.596, 27.323], [-21.404, 10.21, 25.405], [-19.161, 8.799, 23.571], [-14.467, 3.655, 27.382], [-14.524, 6.303, 25.527], [-12.282, 5.045, 23.557], [-16.828, 7.633, 27.381], [-16.853, 10.204, 25.411], [-14.613, 8.884, 23.536], [-19.131, 11.502, 27.312], [-19.077, 14.116, 25.405], [-16.829, 12.806, 23.467], [-9.966, 3.676, 27.318], [-9.948, 6.284, 25.403], [-7.696, 4.939, 23.48], [-12.186, 7.66, 27.302], [-12.247, 10.216, 25.319], [-9.914, 8.892, 23.479], [-14.516, 11.53, 27.214], [-14.525, 14.148, 25.321], [-12.248, 12.836, 23.407], [-10.005, 11.527, 27.243], [-9.993, 14.149, 25.346], [-7.641, 12.769, 23.582], [-12.266, 15.458, 27.23], [-12.236, 18.143, 25.419], [-10.007, 16.806, 23.477], [0.026, -0.031, 19.883], [-1.041, 4.232, 19.917], [-4.161, 1.215, 19.892], [-7.346, -1.782, 19.882], [-10.508, -4.837, 19.92], [-2.143, 8.486, 19.887], [-5.262, 5.471, 19.935], [-8.395, 2.431, 19.938], [-11.579, -0.605, 19.919], [-3.154, 12.742, 19.841], [-6.332, 9.744, 19.891], [-9.469, 6.67, 19.942], [-12.634, 3.605, 19.898], [-10.159, 4.24, 18.44], [-11.187, 8.501, 18.422], [-0.681, 13.332, 18.378], [-3.88, 10.308, 18.377], [-7.023, 7.283, 18.436], [-12.265, -3.032, 18.42], [-1.717, 1.814, 18.398], [-4.897, -1.191, 18.377], [-8.073, -4.217, 18.401], [-13.339, 1.189, 18.404], [-2.815, 6.044, 18.42], [-5.947, 3.042, 18.433], [-9.124, 0.026, 18.42], [-11.915, 6.07, 16.11], [-12.966, -5.463, 16.11], [-2.453, -0.607, 16.11], [-5.607, 12.14, 16.11], [-8.761, 9.105, 16.11], [-0.35, 6.677, 16.11], [-3.504, 3.642, 16.11], [-6.658, 0.607, 16.11], [-9.812, -2.428, 16.11], [-1.402, 10.926, 16.11], [-4.556, 7.891, 16.11], [-7.71, 4.856, 16.11], [-10.864, 1.821, 16.11], [-8.411, 2.428, 14.632], [-9.462, 6.677, 14.632], [-12.616, 3.642, 14.632], [-2.103, 8.498, 14.632], [-5.257, 5.463, 14.632], [-10.513, -4.856, 14.632], [-13.667, 7.891, 14.632], [-3.154, 12.747, 14.632], [-6.308, 9.712, 14.632], [-11.564, -0.607, 14.632], [-1.051, 4.249, 14.632], [-4.205, 1.214, 14.632], [-7.359, -1.821, 14.632], [-10.163, 4.249, 12.35], [-11.214, 8.498, 12.35], [-0.701, 13.354, 12.35], [-3.855, 10.319, 12.35], [-7.009, 7.284, 12.35], [-12.265, -3.035, 12.35], [-1.752, 1.821, 12.35], [-4.906, -1.214, 12.35], [-8.06, -4.249, 12.35], [-13.317, 1.214, 12.35], [-2.804, 6.07, 12.35], [-5.958, 3.035, 12.35], [-9.112, 0.0, 12.35], [-6.658, 0.607, 10.873], [-7.71, 4.856, 10.873], [-10.864, 1.821, 10.873], [-0.35, 6.677, 10.873], [-3.504, 3.642, 10.873], [-8.761, 9.105, 10.873], [-11.915, 6.07, 10.873], [-1.402, 10.926, 10.873], [-4.556, 7.891, 10.873], [-9.812, -2.428, 10.873], [-12.966, -5.463, 10.873], [-2.453, -0.607, 10.873], [-5.607, 12.14, 10.873], [-8.411, 2.428, 8.57], [-9.462, 6.677, 8.57], [-12.616, 3.642, 8.57], [-2.103, 8.498, 8.57], [-5.257, 5.463, 8.57], [-10.513, -4.856, 8.57], [-13.667, 7.891, 8.57], [-3.154, 12.747, 8.57], [-6.308, 9.712, 8.57], [-11.564, -0.607, 8.57], [-1.051, 4.249, 8.57], [-4.205, 1.214, 8.57], [-7.359, -1.821, 8.57], [-4.906, -1.214, 7.076], [-5.958, 3.035, 7.076], [-9.112, 0.0, 7.076], [-12.265, -3.035, 7.076], [-1.752, 1.821, 7.076], [-7.009, 7.284, 7.076], [-10.163, 4.249, 7.076], [-13.317, 1.214, 7.076], [-2.804, 6.07, 7.076], [-8.06, -4.249, 7.076], [-11.214, 8.498, 7.076], [-0.701, 13.354, 7.076], [-3.855, 10.319, 7.076]]}}], "run_times": ["starting structure from the learned potential PET-MAD, 2 runs (114 to 140 atoms): 32 to 55 s each on 16 vCPUs (AMD EPYC, Intel Xeon).", "r²SCAN+rVV10 relaxation in our DFT code, 2 runs (114 to 140 atoms): 1,406 to 1,797 s each on 60 vCPUs (AMD EPYC, Intel Xeon).", "r²SCAN+rVV10 single point in our DFT code, 2 runs (114 to 140 atoms): 147 to 271 s each on 60 vCPUs (AMD EPYC, Intel Xeon).", "r²SCAN+rVV10 single points on the whole and its two parts in our DFT code (114 atoms): 268 s on 60 vCPUs (AMD EPYC).", "r²SCAN+rVV10 single points on the whole and its two parts in our DFT code (140 atoms): 520 s on 60 vCPUs (AMD EPYC).", "HSE06 run on the free sheet of PbI₂ for its spin–orbit shifts, without the coupling, started from r²SCAN, in our DFT code (3 atoms): 760 s on 16 vCPUs (Intel Xeon).", "HSE06 run on the free sheet of PbI₂ for its spin–orbit shifts, with the coupling, started from r²SCAN, in our DFT code (3 atoms): 3,174 s on 16 vCPUs (Intel Xeon)."]}